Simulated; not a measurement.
{"step": "chain-C6* → 2 CCC*", "abbreviations": {"chain-C6": "a chain of bare carbon atoms, C6"}, "face": "Ru(0001)", "about": "Part of a survey of atoms and small clusters of C, B, Si and P, some with N or O, which a precursor or co-reactant might leave in the thermal atomic layer deposition of Ru on itself. The slab was cut from the crystal at rev-vdW-DF2's lattice (a = 2.711, c = 4.276 Å), and is 6.4 Å thick, with its lowest 50% of atoms held. In rev-vdW-DF2's tests of this slab with Cl, CO and an adatom, a finer k-mesh than the energies' moved an energy of adsorption by up to 0.01 eV (0.5%), a wider cell (where the site was the same) by 0.01 eV (0.6%), and more held layers by 0.07 eV (3.3%), where the percentages are of those energies' mean size.", "method": "Plane-wave PAW DFT in our DFT code. rev-vdW-DF2 made the structures and vibrations, from starts that learned potentials proposed, and r²SCAN+rVV10, optB88-vdW and RPBE are single points on those structures. optB88-vdW is close kin to rev-vdW-DF2, so their agreement shows little, and RPBE has no dispersion, so it binds large fragments too weakly. A star marks what is adsorbed. Each fragment is alone in its cell on a clean face, where a film that grows is crowded and rough. Energies are electronic, with no zero-point energy unless they say so. The slab is Ru64, with its lowest 32 atoms held, in a cell of 1.02 nm² by 22.5 Å, with a dipole correction. Its k-mesh is 2×2 shifted for structures and 3×3 shifted for energies, which are extrapolated from a Gaussian smearing of 0.2 eV. Each energy had a search for lower electronic states. rev-vdW-DF2's also tested for a magnet, and the other methods have spin only where it found one. Wavenumbers are with the slab held still, so by the reduced mass the stretch of a bond to one of its atoms is too low, by up to about half where that atom is much the lighter. Reactants and products are each at their lowest found, and apart, from runs that aren't among those timed here. Atoms count as bonded within 1.22 times the sum of their covalent radii plus 0.1 Å, and hollows of different stacking aren't told apart.", "search": "The learned potential PET-MAD began 18 scans and 40 guesses with the bonds half made, and refined the lowest, which it also tried at 24 other places. Another learned potential climbed from 32 copies of the lowest tops. DFT tried 2 of the lowest paths, and a lower one may exist. Moves between sites and conformers are taken to be faster than the step. One calculator jumped between all these structures, which is the likely cause of any warning on its trajectory's energy.", "known_errors": ["Against 15 barriers of small molecules on Ru, Rh, Ir and NiAl, derived from measurements (three are those of functionals that match molecular beams, one of them RPBE), the mean absolute error was 0.41 eV (46% of the mean size) in rev-vdW-DF2, 0.50 (55%) in r²SCAN+rVV10, 0.35 (39%) in optB88-vdW and 0.16 (18%) in RPBE. On average rev-vdW-DF2 put the 7 from the gas 0.56 eV (77%) too low, the 5 splittings on the surface 0.29 eV (31%) too low and the 3 recombinations 0.28 eV (22%) too high. In rev-vdW-DF2, 29 differences between them of over 0.2 eV (0.87 on average) were 58% off, and 86% had the right sign. So rev-vdW-DF2 missed our pass mark (0.2 eV and 25%, with differences under 50% off and 85% right in sign). RPBE met it. Trends between faces are barely tested. No measured case had a halogen, a precursor or a large ligand, or was on Mo or a silicide.", "No measured case had B, Si, P, a bare cluster or a C–C scission, and the error in an energy of formation grows with each atom.", "A random 162 steps were searched again on PET-MAD alone, about three times as hard and from another seed. In rev-vdW-DF2 its top was over 0.1 eV lower (about 14% of a typical barrier) in 24, and that much higher in 11. Only 10 of the lower ones were converged saddles that lead to the products, and those were at most 0.5 eV lower.", "As a test of the program alone, VASP made r²SCAN+rVV10 single points on the same structures for 1099 steps of smaller fragments without spin. Its barriers differed from our DFT code's by a mean 0.004 eV (0.6% of their mean size), and by at most 0.03."], "outcome": "The top is a saddle that was converged on DFT's forces, with a negative curvature along its mode. DFT relaxations from its two sides gave the structures before and after it. Those could stop at 0.05 eV/Å, so either may be a shelf and no true minimum.", "top_above_the_reactants_eV": {"rev-vdW-DF2": 1.22, "r²SCAN+rVV10": 1.33, "optB88-vdW": 1.25, "RPBE": 1.19, "range": "0.14 eV, 11% of their mean size (0.11 eV without RPBE)"}, "reaction_energy_eV": {"rev-vdW-DF2": -0.41, "r²SCAN+rVV10": -0.49, "optB88-vdW": -0.37, "RPBE": -0.45, "range": "0.12 eV, 28% of their mean size (0.12 eV without RPBE)", "signs": "agree"}, "rates": {"about": "By transition-state theory, at kT/h over the highest in free energy of the top and the two sides, with no tunnelling, diffusion or count of equivalent paths. Where two fragments meet, a constant is per site, and is to be multiplied by both coverages. The adsorbate's atoms vibrate harmonically on a rigid slab, with imaginary modes and those under 50 cm⁻¹ raised to that, which understates the entropy of what is loosely bound.", "°C": [200, 300, 400], "forward": {"rev-vdW-DF2_zero_point_change_to_the_top_eV": -0.06, "rev-vdW-DF2_prefactor_over_the_top_at_300_°C_per_s": "1.1e+12", "log10_rate_constant_per_s": {"rev-vdW-DF2": [-0.3, 1.8, 3.3], "r²SCAN+rVV10": [-1.5, 0.9, 2.5], "optB88-vdW": [-0.7, 1.5, 3.1], "RPBE": [0.0, 2.1, 3.6], "range": [1.5, 1.2, 1.1], "range_without_RPBE": [1.2, 0.9, 0.8]}}, "backward": {"rev-vdW-DF2_zero_point_change_to_the_top_eV": -0.04, "rev-vdW-DF2_prefactor_over_the_top_at_300_°C_per_s": "9.3e+12", "log10_rate_constant_per_s": {"rev-vdW-DF2": [-4.0, -1.0, 1.1], "r²SCAN+rVV10": [-6.0, -2.7, -0.3], "optB88-vdW": [-3.9, -1.0, 1.2], "RPBE": [-4.1, -1.1, 1.0], "range": [2.1, 1.7, 1.5], "range_without_RPBE": [2.1, 1.7, 1.5]}}}, "in_rev-vdW-DF2": {"apart": {"chain-C6*": "C to 3 Ru (×2); C to 2 Ru (×4)", "CCC*": "C to 3 Ru (×2); C to 1 Ru"}, "along_the_path": {"before": {"eV_against_the_top_on_the_structures_mesh": -0.39, "parting_C3–C4_Å": 1.49, "bonded": "C to 3 Ru (×2); C to 2 Ru (×4)"}, "top": {"eV_against_the_top_on_the_structures_mesh": 0.0, "parting_C3–C4_Å": 1.9, "bonded": "C to 3 Ru (×4); C to 2 Ru (×2)"}, "after": {"eV_against_the_top_on_the_structures_mesh": -1.28, "parting_C3–C4_Å": 2.97, "bonded": "C to 3 Ru (×4); C to 1 Ru (×2)"}}, "at_the_top": {"bonds_to_the_slab_Å": {"C1–Ru(s)": [2.07, 2.1, 2.12], "C2–Ru(s)": [2.1, 2.51], "C3–Ru(s)": [2.06, 2.21, 2.5], "C4–Ru(s)": [2.06, 2.21, 2.5], "C5–Ru(s)": [2.1, 2.51], "C6–Ru(s)": [2.07, 2.11, 2.12]}, "own_bonds_Å": {"C1–C2": 1.38, "C2–C3": 1.39, "C3–C4": 1.9, "C4–C5": 1.39, "C5–C6": 1.38}, "bader_charge_e": -1.86, "bader_charges_e": {"C1": -0.38, "C2": -0.35, "C3": -0.2, "C4": -0.2, "C5": -0.35, "C6": -0.38}, "work_function_eV": {"clean": 5.3, "with_it": 5.46}, "d_band_centre_of_the_bonded_atoms_when_clean_eV": -1.46, "largest_move_of_a_slab_atom_Å": 0.16, "wavenumbers_cm-1": "508i 207 223 248 306 378 383 413 452 463 475 489 516 528 918 948 1388 1403", "structure_Å": "C1 0.00 0.00 1.39; C2 1.32 0.25 1.71; C3 2.70 0.32 1.59; C4 3.65 1.97 1.59; C5 3.02 3.21 1.71; C6 2.58 4.48 1.39; Ru(s) 1.27 -0.92 -0.04; Ru(s) -0.17 1.58 0.06; Ru(s) -1.48 -0.84 0.16; Ru(s) 2.53 1.52 -0.08; Ru(s) 3.92 -0.82 0.14; Ru(s) 5.25 1.49 0.14; Ru(s) 4.01 3.84 -0.04; Ru(s) 1.13 3.84 0.06; Ru(s) 2.57 6.18 0.16"}}, "run_times": ["a search for a fragment's poses with the learned potential PET-MAD (70 atoms): 599 s on 16 vCPUs (Intel Xeon).", "a search for a step's saddles with the learned potential PET-MAD (70 atoms): 307 s on 16 vCPUs (AMD EPYC).", "rev-vdW-DF2 search for a saddle and its ends in our DFT code, with the learned potential PET-MAD choosing the steps (70 atoms): 356 s on 16 vCPUs (AMD EPYC).", "rev-vdW-DF2 relaxation of a slab in our DFT code (64 atoms): 29 s on 16 vCPUs (AMD EPYC).", "rev-vdW-DF2 single point on a slab in our DFT code, with a search for lower electronic states, 3 runs (64 to 70 atoms): 16 to 693 s each on 16 vCPUs (AMD EPYC, Intel Xeon).", "r²SCAN+rVV10 single point on a slab in our DFT code, with a search for lower electronic states, 2 runs (64 to 70 atoms): 114 to 130 s each on 16 vCPUs (AMD EPYC).", "optB88-vdW single point on a slab in our DFT code, with a search for lower electronic states, 2 runs (64 to 70 atoms): 32 to 140 s each on 16 vCPUs (AMD EPYC, Intel Xeon).", "RPBE single point on a slab in our DFT code, with a search for lower electronic states, 2 runs (64 to 70 atoms): 24 to 54 s each on 16 vCPUs (AMD EPYC).", "searches for saddles and their ends with a learned potential, and not DFT (70 atoms): 20 s on one shared H100.", "rev-vdW-DF2 force constants of an adsorbate by finite differences in our DFT code (70 atoms): 416 s on 16 vCPUs (AMD EPYC)."]}